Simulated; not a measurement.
{"property": "hyperfine couplings of a paramagnetic defect, as ESR and ENDOR would see them", "host": "α-quartz SiO₂", "formula": "SiO2", "defect": "Sn on a site of Si next to an interstitial Na", "symbol": "Sn_Si–Na_i", "charge": 0, "spin_S": "1/2", "method": "Every coupling is calculated by DFT, and not measured, in the plane-wave PAW program VASP 6.6.1 (a patched build), with the tensors as in Szász, Hornos, Marsman and Gali (Phys. Rev. B 88, 075202). Each is under its method's name: the screened hybrid HSE06; DD-PBE0, an unscreened hybrid with a share of 1/ε∞ = 0.417 of exact exchange (with ε∞ from r²SCAN in our DFT code); the meta-GGA r²SCAN; or the GGA PBEsol. With less exact exchange a trapped carrier tends to spread further. The cell has 144 sites, on r²SCAN's lattice from our DFT code, with the Γ point alone, a cutoff of 400 eV and the PAW files Na_pv, O, Si_GW and Sn_d_GW. The starting structure and the spin came from an earlier search over sites, shapes and spins, in r²SCAN and HSE06 in our DFT code. HSE06 relaxed it at that spin, aiming at forces under 0.05 eV/Å. Each method was then made self-consistent at that one structure and spin, from HSE06's orbitals. The contact term includes VASP's perturbative term for the core's polarisation at O, which VASP finds with a GGA's potential in every method. It leaves out the frozen core's polarisation at Na, Si and Sn. The calculation is scalar-relativistic, with no spin–orbit coupling, and so has no g shift and no orbital term. It has no vibrations either. Nuclear spins, moments and abundances are from EasySpin's table, after Stone (IAEA INDC(NDS)-0658 and 0650).", "lab_check": "For nuclei other than transition-metal guests' own, the method passed its check against 73 measured couplings of 45 centres: HSE06's median error in a coupling's size was 7%, with 65 within 30%. DD-PBE0's was 7%, r²SCAN's 10% and PBEsol's 19%. HSE06's median error in 16 measured quadrupole couplings' sizes was 8%, and 58 of 71 centres had the point group of their source's model. Signs weren't checked, and many of the measured values were read from abstracts or from others' tables. Another 8 measured centres have no finished calculation.", "known_error": "In tests in HSE06 on a few centres, the largest coupling of the atom with the most spin changed by up to 7% in a cell twice as large (5 centres, in SiC, AlN, Si₃N₄ and HfO₂), by up to 3% with a higher cutoff and finer grids (9 centres), and by under 1% when relaxed further (10). In the first two of those tests, weaker couplings changed by up to 11% and 6%. All of those were at the Γ point. For five more centres in smaller cells of InGaZnO₄, In₂O₃ and ZnO, three of them at a mean-value point, the higher cutoff and finer grids changed none by over 4%. In narrower gaps the spin reaches further, and the errors are larger: for Se⁺ in Si, in PBEsol, 512 sites on a mesh changed the nearest Si's coupling by about 20%, and a weaker one by over a factor of two. Each PAW file was tested on a few small radicals or free ions, against all-electron X2C in PySCF in the same functional, with the coupling's operator by our own code. Each isotope below has VASP's error in a for the worst test with s-like spin, and for the worst with pure p or d spin, whose a comes from polarisation alone, where there was such a test. Those errors are percentages of the all-electron HSE06 value, and a positive one lies on the side away from zero. With p or d spin, much of r²SCAN's and PBEsol's difference from HSE06 in a is this error in the core's treatment, so b and the atoms' spins compare the functionals more fairly. The field gradients weren't tested in that way. Quadrupole couplings of B, Zn, Ga, Ge and In may be somewhat off. Searching 61 defects again, with three times the random moves, found a lower state at 7 of their 183 stable charges (4%).", "definitions": "Couplings are for H = S·A·I, with the state's whole spin S, and include the sign of the isotope's magnetic moment. The isotropic part a is the contact term. The axial part b is half of the dipolar principal value of largest size, so an axial tensor has a + 2b along its axis and a − b across it. At g = 2, 28.0 MHz splits a line by 1 mT. Vzz is the electric field gradient's principal value of largest size, and η is |Vxx − Vyy|/|Vzz|. In the methods other than HSE06, b and Vzz are from the principal values whose axes lie nearest to HSE06's. An atom's spin is the net spin, in electrons, of all the space that is nearer to it than to any other atom, so a vacancy's is shared among its neighbours. The parts by angular momentum are those within its PAW sphere, which misses much of a diffuse orbital and can take in some of a neighbour's. Places are in Å from the defect's middle. They and the axes are in the Cartesian frame of the primitive cell below. A small v is a vacancy.", "structure_in_HSE06": {"in_words": "One Sn lies 0.74 Å from a 4-fold site of Si, with 4 O at 1.99 to 2.05 Å. One Na lies between the sites, with 6 O at 2.19 to 2.42 Å and 1 Si at 2.77 Å. Those two atoms are 2.89 Å apart.", "atoms_as_element_x_y_z_spin": ["Sn -0.75 -1.02 0.69 0.50", "Na 0.75 1.02 -0.69 0.00", "O -1.45 -0.88 2.55 0.17", "O 1.05 -0.26 1.24 0.02", "O -1.30 0.84 0.08 0.03", "O 0.12 -1.27 -1.15 0.17", "O 2.52 0.36 -1.92 0.00"]}, "spin_on_all_atoms_by_element": {"HSE06": {"Na": 0.0, "O": 0.49, "Si": 0.01, "Sn": 0.5}, "DD-PBE0": {"Na": 0.0, "O": 0.48, "Si": 0.0, "Sn": 0.52}, "r²SCAN": {"Na": 0.0, "O": 0.5, "Si": 0.01, "Sn": 0.49}, "PBEsol": {"Na": 0.0, "O": 0.53, "Si": 0.01, "Sn": 0.46}}, "isotopes": {"¹¹⁹Sn": {"I": "1/2", "γ/2π_MHz/T": -15.966, "natural_abundance_percent": 8.59, "tests_on_radicals": {"with s-like spin": {"all_electron_a_in_HSE06_MHz": -4108, "VASP's_error_percent": {"HSE06": -2, "r²SCAN": -3, "PBEsol": 4}}, "with pure p spin": {"all_electron_a_in_HSE06_MHz": -1134, "VASP's_error_percent": {"HSE06": -9, "r²SCAN": -22, "PBEsol": 8}}, "VASP's_error_in_b_in_HSE06_percent": 0}}, "²³Na": {"I": "3/2", "γ/2π_MHz/T": 11.269, "Q_barn": 0.104, "natural_abundance_percent": 100.0, "tests_on_radicals": {"with s-like spin": {"all_electron_a_in_HSE06_MHz": 877, "VASP's_error_percent": {"HSE06": -3, "r²SCAN": -13, "PBEsol": -3}}}}, "¹⁷O": {"I": "5/2", "γ/2π_MHz/T": -5.774, "Q_barn": -0.0256, "natural_abundance_percent": 0.038, "tests_on_radicals": {"with s-like spin": {"all_electron_a_in_HSE06_MHz": -275, "VASP's_error_percent": {"HSE06": 3, "r²SCAN": 15, "PBEsol": 6}}, "with pure p spin": {"all_electron_a_in_HSE06_MHz": -58.8, "VASP's_error_percent": {"HSE06": 5, "r²SCAN": 69, "PBEsol": 19}}, "VASP's_error_in_b_in_HSE06_percent": 2}}, "²⁹Si": {"I": "1/2", "γ/2π_MHz/T": -8.465, "natural_abundance_percent": 4.6832, "tests_on_radicals": {"with s-like spin": {"all_electron_a_in_HSE06_MHz": -416, "VASP's_error_percent": {"HSE06": 1, "r²SCAN": -5, "PBEsol": 2}}, "with pure p spin": {"all_electron_a_in_HSE06_MHz": -145, "VASP's_error_percent": {"HSE06": 3, "r²SCAN": -15, "PBEsol": 8}}, "VASP's_error_in_b_in_HSE06_percent": -1}}}, "about_the_shells": "No symmetry was imposed on the runs. The approximate point group has those of the crystal's operations that keep the nearby atoms within 0.07 Å (0.2 Å in a flexible network, if its bonds match), and the main spins and their couplings within 15%, in HSE06 or on a mesh if one was run. Spins and tensors are averaged over it, since the supercell and its k-point often have less symmetry than the defect. Where they split like nuclei by more than that, the group found is too low. A shell is the nuclei of one element that lie about as far from the defect's middle and whose principal values match within about 5% of the largest, by symmetry or by chance. Its values are their mean, and its place, neighbours and axis are those of one of them. Only the defect's own atoms, those with the most spin and the most strongly coupled are given, and none that lies nearly as close to the defect's image in the next cell. The values are for one frozen structure, whose spin can be gathered on fewer atoms than ESR finds. A real centre that hops or tunnels between like distortions shows their average, and one on another of the host's sites may differ.", "approximate_point_group": "C1", "shells": [{"nucleus": "¹¹⁹Sn", "count": 1, "role": "the defect's own and the one with the most spin in HSE06", "place_Å": "-0.75 -1.02 0.69", "neighbours": "4 O at 1.99 to 2.05 Å", "spin_on_each_atom": {"HSE06": 0.499, "DD-PBE0": 0.519, "r²SCAN": 0.491, "PBEsol": 0.457}, "spin_in_its_sphere_in_HSE06": {"s": 0.297, "p": 0.111, "d": 0.029, "f": 0.003}, "isotropic_a_MHz": {"HSE06": -14343, "DD-PBE0": -14627, "r²SCAN": -15027, "PBEsol": -13635}, "axial_b_MHz": {"HSE06": -229, "DD-PBE0": -250, "r²SCAN": -221, "PBEsol": -190}, "principal_values_in_HSE06_MHz": [-14801, -14146, -14081], "axis_of_b_in_HSE06": "0.44 0.89 0.15"}, {"nucleus": "²³Na", "count": 1, "role": "the defect's own", "place_Å": "0.75 1.02 -0.69", "from_the_nearest_atom_with_the_most_spin_Å": 2.89, "neighbours": "6 O at 2.19 to 2.42 Å", "spin_on_each_atom": {"HSE06": 0.0, "DD-PBE0": 0.0, "r²SCAN": 0.001, "PBEsol": 0.001}, "isotropic_a_MHz": {"HSE06": 1.35, "DD-PBE0": 0.93, "r²SCAN": 1.63, "PBEsol": 2.28}, "axial_b_MHz": {"HSE06": 0.37, "DD-PBE0": 0.37, "r²SCAN": 0.35, "PBEsol": 0.36}, "principal_values_in_HSE06_MHz": [2.08, 1.06, 0.9], "axis_of_b_in_HSE06": "0.48 0.85 -0.23", "quadrupole_coupling_eQVzz/h_MHz": {"HSE06": -3.77, "DD-PBE0": -3.7, "r²SCAN": -3.63, "PBEsol": -3.5}, "η_in_HSE06": 0.37}, {"nucleus": "¹⁷O", "count": 1, "place_Å": "-1.45 -0.88 2.55", "from_the_nearest_atom_with_the_most_spin_Å": 1.99, "neighbours": "1 Si at 1.59 Å and 1 Sn at 1.99 Å", "spin_on_each_atom": {"HSE06": 0.165, "DD-PBE0": 0.161, "r²SCAN": 0.167, "PBEsol": 0.172}, "spin_in_its_sphere_in_HSE06": {"s": 0.012, "p": 0.137}, "isotropic_a_MHz": {"HSE06": -99.0, "DD-PBE0": -106, "r²SCAN": -104, "PBEsol": -89.9}, "core's_part_of_a_in_HSE06_MHz": 22.1, "axial_b_MHz": {"HSE06": -27.7, "DD-PBE0": -27.3, "r²SCAN": -27.9, "PBEsol": -27.4}, "principal_values_in_HSE06_MHz": [-154, -71.4, -71.2], "axis_of_b_in_HSE06": "-0.11 0.37 0.92", "quadrupole_coupling_eQVzz/h_MHz": {"HSE06": 4.08, "DD-PBE0": 4.12, "r²SCAN": 3.9, "PBEsol": 3.9}, "η_in_HSE06": 0.84}, {"nucleus": "¹⁷O", "count": 1, "place_Å": "0.12 -1.27 -1.15", "from_the_nearest_atom_with_the_most_spin_Å": 2.05, "neighbours": "1 Si at 1.60 Å, 1 Sn at 2.05 Å and 1 Na at 2.42 Å", "spin_on_each_atom": {"HSE06": 0.166, "DD-PBE0": 0.162, "r²SCAN": 0.168, "PBEsol": 0.171}, "spin_in_its_sphere_in_HSE06": {"s": 0.012, "p": 0.135}, "isotropic_a_MHz": {"HSE06": -96.6, "DD-PBE0": -104, "r²SCAN": -101, "PBEsol": -87.2}, "core's_part_of_a_in_HSE06_MHz": 22.0, "axial_b_MHz": {"HSE06": -27.5, "DD-PBE0": -27.3, "r²SCAN": -27.8, "PBEsol": -27.0}, "principal_values_in_HSE06_MHz": [-152, -69.3, -69.0], "axis_of_b_in_HSE06": "-0.55 -0.22 0.81", "quadrupole_coupling_eQVzz/h_MHz": {"HSE06": 4.06, "DD-PBE0": 4.07, "r²SCAN": 3.92, "PBEsol": 3.92}, "η_in_HSE06": 0.59}, {"nucleus": "¹⁷O", "count": 1, "place_Å": "-1.30 0.84 0.08", "from_the_nearest_atom_with_the_most_spin_Å": 2.03, "neighbours": "1 Si at 1.59 Å, 1 Sn at 2.03 Å and 1 Na at 2.19 Å", "spin_on_each_atom": {"HSE06": 0.026, "DD-PBE0": 0.025, "r²SCAN": 0.026, "PBEsol": 0.031}, "spin_in_its_sphere_in_HSE06": {"s": 0.003, "p": 0.019}, "isotropic_a_MHz": {"HSE06": -23.2, "DD-PBE0": -22.4, "r²SCAN": -22.4, "PBEsol": -24.9}, "core's_part_of_a_in_HSE06_MHz": 2.84, "axial_b_MHz": {"HSE06": -4.34, "DD-PBE0": -4.17, "r²SCAN": -4.37, "PBEsol": -4.64}, "principal_values_in_HSE06_MHz": [-31.9, -18.9, -18.8], "axis_of_b_in_HSE06": "0.15 0.99 -0.04", "quadrupole_coupling_eQVzz/h_MHz": {"HSE06": -5.1, "DD-PBE0": -5.16, "r²SCAN": -4.89, "PBEsol": -4.88}, "η_in_HSE06": 0.36}, {"nucleus": "¹⁷O", "count": 1, "place_Å": "1.05 -0.26 1.24", "from_the_nearest_atom_with_the_most_spin_Å": 2.03, "neighbours": "1 Si at 1.59 Å, 1 Sn at 2.03 Å and 1 Na at 2.34 Å", "spin_on_each_atom": {"HSE06": 0.02, "DD-PBE0": 0.018, "r²SCAN": 0.02, "PBEsol": 0.025}, "spin_in_its_sphere_in_HSE06": {"s": 0.002, "p": 0.015}, "isotropic_a_MHz": {"HSE06": -13.5, "DD-PBE0": -12.5, "r²SCAN": -13.0, "PBEsol": -15.5}, "core's_part_of_a_in_HSE06_MHz": 2.36, "axial_b_MHz": {"HSE06": -3.58, "DD-PBE0": -3.36, "r²SCAN": -3.59, "PBEsol": -3.95}, "principal_values_in_HSE06_MHz": [-20.7, -10.0, -9.88], "axis_of_b_in_HSE06": "0.66 0.74 0.13", "quadrupole_coupling_eQVzz/h_MHz": {"HSE06": -4.57, "DD-PBE0": -4.63, "r²SCAN": -4.34, "PBEsol": -4.39}, "η_in_HSE06": 0.76}, {"nucleus": "¹⁷O", "count": 1, "place_Å": "-3.26 -3.29 -0.03", "from_the_nearest_atom_with_the_most_spin_Å": 3.46, "neighbours": "2 Si at 1.61 to 1.62 Å", "spin_on_each_atom": {"HSE06": 0.032, "DD-PBE0": 0.034, "r²SCAN": 0.033, "PBEsol": 0.031}, "spin_in_its_sphere_in_HSE06": {"s": 0.002, "p": 0.007}, "isotropic_a_MHz": {"HSE06": -14.0, "DD-PBE0": -14.3, "r²SCAN": -16.7, "PBEsol": -13.8}, "core's_part_of_a_in_HSE06_MHz": 1.01, "axial_b_MHz": {"HSE06": -1.73, "DD-PBE0": -1.77, "r²SCAN": -2.0, "PBEsol": -1.6}, "principal_values_in_HSE06_MHz": [-17.5, -12.3, -12.2], "axis_of_b_in_HSE06": "0.72 0.67 0.18", "quadrupole_coupling_eQVzz/h_MHz": {"HSE06": -5.43, "DD-PBE0": -5.52, "r²SCAN": -5.17, "PBEsol": -5.15}, "η_in_HSE06": 0.22}, {"nucleus": "²⁹Si", "count": 1, "place_Å": "0.89 -2.64 -1.40", "from_the_nearest_atom_with_the_most_spin_Å": 3.11, "neighbours": "4 O at 1.60 to 1.63 Å", "spin_on_each_atom": {"HSE06": 0.0, "DD-PBE0": -0.001, "r²SCAN": 0.0, "PBEsol": 0.002}, "spin_in_its_sphere_in_HSE06": {"s": -0.001, "p": -0.001, "d": 0.001}, "isotropic_a_MHz": {"HSE06": 8.06, "DD-PBE0": 9.22, "r²SCAN": 8.18, "PBEsol": 6.61}, "axial_b_MHz": {"HSE06": -0.52, "DD-PBE0": -0.47, "r²SCAN": -0.5, "PBEsol": -0.57}, "principal_values_in_HSE06_MHz": [8.94, 8.23, 7.02], "axis_of_b_in_HSE06": "-0.31 0.92 -0.25"}], "agreement_between_methods": {"about": "Each is against HSE06. The overlap is 1 − Σ|s − s′|/Σ(|s| + |s′|) over all atoms, and is 1 where their spins are the same. The counts and the mean are over the shells above that have a principal value of 5 MHz or more in HSE06, and the mean is of the changes' sizes, in the principal value whose axis lies nearest to that of HSE06's largest.", "DD-PBE0": {"overlap_of_the_atoms'_spins": 0.98, "shells_with_the_same_sign_of_a": "7 of 7", "same_strongest_shell": true, "mean_change_in_the_largest_principal_value_percent": 5}, "r²SCAN": {"overlap_of_the_atoms'_spins": 0.99, "shells_with_the_same_sign_of_a": "7 of 7", "same_strongest_shell": true, "mean_change_in_the_largest_principal_value_percent": 5}, "PBEsol": {"overlap_of_the_atoms'_spins": 0.96, "shells_with_the_same_sign_of_a": "7 of 7", "same_strongest_shell": true, "mean_change_in_the_largest_principal_value_percent": 8}}, "host_crystal": {"space_group": "P3_221", "primitive_cell_Å": ["4.9192 0.0000 0.0000", "-2.4596 4.2602 0.0000", "0.0000 0.0000 5.4160"], "supercell_matrix": [[-2, 1, 0], [-2, -3, 0], [2, 1, 2]], "nearest_image_Å": 13}, "run_times": ["a rough start in PBEsol or PBEsol+U, an HSE06 relaxation, and the couplings in HSE06 and then in the three other methods, in VASP (145 atoms): 3,797 s on 16 vCPUs (AMD EPYC)."]}